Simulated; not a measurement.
{"formula": "ZrSe2", "space_group": "P-3m1", "property": "a first look at the phonon spectrum and its stability", "method": {"name": "harmonic phonons in a learned potential, starting from the crystal as relaxed in r²SCAN+rVV10", "program": "the learned potential PET-OMat", "settings": {"potential": "PET-OMat"}, "run_in": "PET-OMat", "by_quantity": ["standard entropy: PET-OMat, harmonic, on a structure that the potential relaxed and DFT didn't, at 298 K", "heat capacity: PET-OMat, harmonic, at constant volume, on a structure that the potential relaxed and DFT didn't, at 298 K", "highest phonon at Γ without LO–TO splitting: PET-OMat, harmonic, on a structure that the potential relaxed and DFT didn't"], "in_general": "The potential, and not DFT, relaxes the crystal. Force constants come from moving each atom in a supercell. A potential has no electric fields or spins, so the LO–TO splitting is missing. In PET-MAD, 14 of 217 non-magnetic crystals known at room temperature have imaginary modes, and nine in ten of the stable ones' entropies lie within 8% of measured ones (CRC Handbook; Robie and Hemingway, 1995). The potential gives the forces, and no DFT is run. Our own scripts relax the crystal, and find the force constants and frequencies at the calculated wavevectors. phonopy interpolates, and the scripts sum over its modes.", "caveats": ["The potential has no electric fields, so a polar insulator's LO–TO splitting is missing, and the top of its spectrum may be too low. PET-OMat learned no dispersion forces, so the low modes that move whole layers, chains or molecules are unsure."]}, "notes": ["Dispersion: every mode's frequency in cm⁻¹ along three lines from Γ, in the reciprocal axes of the conventional cell, up to the wave that doubles the primitive cell. A point with * is interpolated."], "caution": "Some of these results are doubtful; see the notes after them.", "values": {"has_no_imaginary_phonon_by_a_learned_potential": true, "lowest_optical_phonon_at_Γ_(negative_if_imaginary)_by_a_learned_potential_in_cm⁻¹": 83, "highest_phonon_at_Γ_without_the_LO_shift_by_a_learned_potential_in_cm⁻¹": 241, "lowest_phonon_among_the_waves_that_double_the_cell_(negative_if_imaginary)_by_a_learned_potential_in_cm⁻¹": 20, "most_imaginary_phonon_(negative_or_0_if_there_is_none)_by_a_learned_potential_in_cm⁻¹": 0, "top_of_the_phonon_spectrum_by_a_learned_potential_in_cm⁻¹": 250, "mean_phonon_frequency_by_a_learned_potential_in_cm⁻¹": 138, "ratio_of_the_lowest_phonon_gap's_upper_edge_to_its_lower_(1_if_there_is_no_gap)_by_a_learned_potential": 1, "zero-point_energy_by_a_learned_potential_in_meV_per_atom": 25.7, "vibrational_entropy_at_298_K_by_a_learned_potential_in_J/(K·mol_of_atoms)": 38.5, "harmonic_heat_capacity_at_298_K_by_a_learned_potential_in_J/(K·mol_of_atoms)": 23.9}, "structure": {"cell": {"a": 3.788, "c": 6.183}, "sites": [["Zr", "1a", 0, 0, 0], ["Se", "2d", "1/3", "2/3", 0.2537]], "relaxed_in": "r²SCAN+rVV10", "starting_structure": "a calculated one from the Materials Project"}, "notes_on_the_results": {"notes": ["Harmonic phonons in the learned potential PET-OMat, which learned PBE, from moving each atom in a supercell at least 18 Å across. The potential itself relaxed the crystal, to 27.88 Å³ per atom (9% more than in r²SCAN+rVV10, with c 8% longer), and every value here is for that structure, which DFT didn't relax. The potential has no electric fields, so a polar insulator's LO–TO splitting is missing, and the top of its spectrum may be too low. PET-OMat learned no dispersion forces, so the low modes that move whole layers, chains or molecules are unsure.", "Structure as PET-OMat, and not DFT, relaxed it: {\"group\": \"P-3m1\", \"cell\": {\"a\": 3.802, \"c\": 6.683}, \"sites\": [[\"Zr\", \"1a\", 0, 0, 0], [\"Se\", \"2d\", \"1/3\", \"2/3\", 0.2369]]} Neighbours: Zr has 6 Se at 2.71 Å [ZrSe₆ octahedron]. Se has 3 Zr at 2.71 Å. The shortest Zr–Zr distance is 3.80 Å.", "Stability: no mode is imaginary at the wavevectors that were calculated. Between them the interpolation dips to 6i cm⁻¹ in a few modes, which is probably its own error.", "At Γ the optical modes are at 83 (×2), 139 (×2), 186 and 241 cm⁻¹. The whole spectrum's top is 250 cm⁻¹.", "On the zone's boundary, where a wave doubles the cell, the lowest mode at each point is 20 cm⁻¹ at A, 57 cm⁻¹ at L and 59 cm⁻¹ at M. The softest has 61% of its kinetic energy on Se and 39% on Zr, and moves the atoms mostly perpendicular to c.", "The spectrum has no gap wider than 6 cm⁻¹.", "The mean frequency is 138 cm⁻¹. By element it is 137 for Zr and 139 for Se. At 298 K the root-mean-square displacement along one axis, averaged over all directions, is 0.145 Å for Zr and 0.132 Å for Se. No displacement here counts as a value, and each may be far off, since they rest on the longest waves, which the interpolation makes too soft.", "The zero-point energy is 25.7 meV per atom, and the vibrational free energy, with it, is −38 meV per atom at 298 K, −188 at 600 K and −447 at 1000 K. At 298 K the entropy is 38.5 and the heat capacity at constant volume 23.9 J/(K·mol of atoms), which is 96% of 3R. These leave out anharmonicity, thermal expansion and any part of the electrons or spins.", "Along (ζ, 0, 0), ζ = 0: 0 (×3), 83 (×2), 139 (×2), 186, 241; ζ = 1/8*: 18, 37, 55, 92, 139, 145, 171, 199, 234; ζ = 1/4*: 40, 62, 97, 100, 136, 148, 180, 206, 246; ζ = 3/8*: 54, 76, 98, 126, 136, 152, 174, 182, 240; ζ = 1/2: 59, 77, 99, 127, 135, 158, 162, 183, 243.", "Along (ζ, ζ, 0), ζ = 0: as above; ζ = 1/6: 44, 71, 108, 126, 135, 150, 178, 205, 235; ζ = 1/4*: 57, 104, 125, 136, 141, 159, 178, 194, 227; ζ = 1/3: 57, 126 (×2), 142 (×2), 158, 179, 209 (×2); ζ = 1/2: 59, 77, 99, 127, 135, 158, 162, 183, 243.", "Along (0, 0, ζ), ζ = 0: as above; ζ = 1/8*: 1i (×2), 6, 88 (×2), 136 (×2), 185, 243; ζ = 1/4*: 3i (×2), 13, 95 (×2), 132 (×2), 184, 246; ζ = 3/8*: 16 (×2), 20, 89 (×2), 135 (×2), 183, 249; ζ = 1/2: 20 (×2), 23, 83 (×2), 138 (×2), 183, 250."], "on_the_method": {"caveats": ["Stability: no mode is imaginary at the wavevectors that were calculated. Between them the interpolation dips to 6i cm⁻¹ in a few modes, which is probably its own error."]}}, "run_times": {"this_calculation": ["The learned potential PET-OMat, relaxation, and finite-displacement phonons in a supercell (216 atoms, 18 displacements): 17 s on 4 vCPUs (AMD EPYC).", "phonopy, phonon spectrum and thermal properties from given force constants (3 atoms): 1 s on 4 vCPUs (AMD EPYC).", "phonopy, phonon dispersion from given force constants (3 atoms): 2 s on 4 vCPUs (AMD EPYC).", "Together these used 80 vCPU-seconds."]}}